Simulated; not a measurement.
{"material": "amorphous Al₆₇Si₂₅Sr₈ oxide", "family": "silicate glasses and oxynitrides", "design": {"base": "Al", "second": "Si", "second_percent": 25, "third": "Sr", "third_percent": 8, "fourth": null, "fourth_percent": 0, "nitrogen": 0}, "nominal_atomic_percent": {"Al": 25.92, "O": 61.32, "Si": 9.67, "Sr": 3.09}, "method": "One cell of this glass, which learned potentials quenched from the melt and DFT then relaxed. One cell's values scatter about the glass's. Springs kept the hot anions from pairing. So fast a quench leaves more disorder than a real glass has, and the composition may really crystallise or unmix. VASP then calculated the cells in r²SCAN+rVV10 at one k-point, without spin. A cell counts as relaxed if no force is over 0.15 eV/Å. A learned potential proposes how the ions follow a strain or a field, and directions in which it slides are pinned. That can leave one cell's modulus a fifth too high. The moduli are Voigt's averages, an upper bound. Neighbours are counted within 1.32 times the cation's usual distance to its three nearest anions, and their means are over the cations. The mean bond length averages each kind of bond's median. The formation energy is from the elements' crystals and molecules, whose runs had their own cutoff and k-meshes, with no correction. The electrons' responses are plain r²SCAN's. The spectrum is of independent electrons on a finer mesh, with the empty bands raised by HSE06's shift. Tauc's line is fitted where α is 30,000 to 200,000 per cm, and no gap is given where it ends well below the cells' lowest transitions. The index is at 633 nm, from ε∞ in a finite field, with that spectrum's dispersion.", "check_against_measurements": {"summary": "Against measurements on dense films and bulk glasses of oxides and oxynitrides, this method's mean error, and its root-mean-square error in a change, were: density 1% low and 5% (45 cases); Young's modulus 18% low and 21% (29 cases); index 1% high and 3% (34 cases); dielectric constant κ 3% low and 37% (76 cases); Tauc gap 13% low and 23% (31 cases, and 1 with no value). Over amorphous materials of all sorts, they were 1% high and 2% for 50 bond lengths, and 1% high and 13% for 53 coordination numbers. No formation energy or thermal conductivity was compared.", "properties": {"density": {"bar": "met", "least_change_taken_as_resolved": "12%"}, "Young's modulus": {"bar": "missed, with an error in a change of 21% (23% among films), against a bar of 11% and 64% for predicting no change", "least_change_taken_as_resolved": "26%"}, "refractive index": {"bar": "missed, with an error in a change of 4.1% among films, against a bar of 3.5% and 19% for predicting no change", "least_change_taken_as_resolved": "7%"}, "dielectric constant κ": {"bar": "missed, with an error in a change of 37% (45% among films), against a bar of 15% and 90% for predicting no change", "least_change_taken_as_resolved": "57%"}, "Tauc gap": {"bar": "missed, with an error in a change of 23%, against a bar of 9% and 39% for predicting no change", "least_change_taken_as_resolved": "26%"}, "mean bond length": {"bar": "missed, with an error in a change of 2.7% among films, against a bar of 2% and 22% for predicting no change", "least_change_taken_as_resolved": "4%"}, "mean coordination number": {"bar": "missed, with an error in a change of 13% (15% among films), against a bar of 10% and 69% for predicting no change", "least_change_taken_as_resolved": "17%"}}}, "atoms_in_the_cell": {"Al": 26, "O": 62, "Si": 10, "Sr": 3}, "density_g_per_cm3": 2.994, "youngs_modulus_gpa": 103.382, "mean_coordination": 4.462, "mean_bond_length_angstrom": 1.868, "formation_energy_ev_per_atom": -3.144, "bulk_modulus_gpa": 80.325, "shear_modulus_gpa": 40.211, "failures": [], "structure_from_the_learned_potential": {"cubic_cell_side_angstrom": 10.759, "positions_angstrom": {"Al": [[9.65, 6.549, 0.566], [0.686, 0.478, 5.65], [0.604, 4.044, 8.103], [5.841, 2.373, 10.439], [2.465, 0.488, 10.739], [9.08, 0.657, 6.599], [3.524, 8.767, 9.069], [5.517, 9.467, 2.859], [2.74, 8.768, 1.933], [8.069, 7.776, 3.213], [2.206, 6.481, 0.518], [5.46, 10.096, 10.441], [0.14, 3.59, 2.505], [0.771, 10.069, 8.509], [0.256, 5.962, 6.189], [7.29, 8.748, 6.474], [6.299, 6.466, 4.77], [8.848, 8.391, 9.087], [8.697, 4.072, 9.574], [5.474, 7.371, 0.85], [10.493, 1.845, 10.362], [7.269, 4.63, 0.894], [8.077, 6.004, 7.088], [7.937, 10.633, 4.127], [0.832, 7.095, 8.931], [5.477, 10.714, 5.857]], "O": [[0.003, 2.416, 1.228], [5.567, 2.604, 3.903], [0.482, 6.364, 10.614], [10.214, 3.194, 9.185], [6.453, 6.119, 6.456], [3.712, 7.405, 1.283], [10.608, 8.601, 8.963], [8.348, 7.697, 7.507], [0.549, 6.576, 4.549], [1.165, 2.724, 3.665], [5.542, 2.215, 1.402], [8.562, 7.617, 10.572], [6.363, 7.913, 2.37], [7.863, 4.998, 8.427], [0.927, 0.611, 9.791], [5.348, 8.358, 10.095], [10.654, 0.019, 7.178], [6.15, 10.332, 4.207], [5.122, 3.778, 6.237], [7.993, 9.851, 8.88], [4.616, 3.322, 9.625], [8.174, 10.148, 5.86], [2.774, 2.218, 0.282], [2.995, 3.88, 4.771], [8.998, 0.961, 10.461], [6.325, 1.458, 6.15], [9.226, 5.532, 5.806], [6.03, 5.763, 0.486], [2.972, 4.853, 0.28], [9.684, 6.929, 2.365], [1.417, 7.13, 7.103], [4.091, 7.601, 7.877], [7.581, 3.647, 5.233], [8.755, 9.409, 3.157], [6.377, 0.798, 9.785], [5.461, 10.23, 1.363], [1.675, 1.827, 6.083], [7.273, 3.339, 10.36], [2.014, 10.229, 1.327], [7.756, 1.27, 3.019], [2.398, 7.525, 9.808], [7.682, 5.918, 3.751], [7.16, 7.998, 4.835], [0.81, 4.185, 6.233], [3.733, 9.298, 3.304], [0.991, 5.153, 2.27], [7.279, 3.788, 2.379], [2.132, 3.713, 8.797], [3.14, 8.15, 5.402], [8.367, 1.503, 7.955], [9.859, 0.993, 4.983], [4.85, 5.612, 4.253], [1.423, 7.612, 2.163], [5.822, 9.465, 6.975], [1.452, 10.105, 4.534], [3.407, 5.718, 6.519], [9.679, 4.121, 3.589], [3.791, 10.404, 9.932], [8.937, 4.961, 0.377], [3.789, 0.039, 5.497], [2.301, 9.521, 8.026], [10.658, 5.671, 8.071]], "Si": [[1.598, 3.125, 5.184], [0.46, 6.553, 2.964], [7.982, 0.631, 9.258], [6.178, 2.844, 5.423], [3.008, 7.306, 6.752], [2.999, 9.639, 4.779], [4.138, 4.801, 5.453], [3.06, 3.521, 10.083], [6.628, 2.345, 2.637], [8.544, 4.718, 4.474]], "Sr": [[10.604, 0.187, 2.527], [3.611, 3.595, 2.402], [5.387, 5.605, 8.654]]}}, "structure_relaxed_by_dft": {"cubic_cell_side_angstrom": 10.745, "positions_angstrom": {"Al": [[9.666, 6.53, 0.581], [0.606, 0.447, 5.58], [0.598, 4.047, 8.09], [5.834, 2.386, 10.428], [2.475, 0.482, 10.687], [9.024, 0.596, 6.644], [3.555, 8.752, 9.04], [5.548, 9.494, 2.868], [2.765, 8.763, 1.932], [8.05, 7.778, 3.212], [2.235, 6.485, 0.521], [5.468, 10.09, 10.424], [0.133, 3.574, 2.505], [0.787, 10.043, 8.46], [0.25, 5.971, 6.187], [7.2, 8.692, 6.47], [6.26, 6.449, 4.741], [8.836, 8.369, 9.079], [8.69, 4.066, 9.561], [5.487, 7.372, 0.842], [10.504, 1.847, 10.334], [7.27, 4.631, 0.906], [8.051, 5.991, 7.077], [8.014, 10.666, 4.177], [0.842, 7.084, 8.932], [5.481, 10.728, 5.848]], "O": [[0.032, 2.416, 1.212], [5.58, 2.59, 3.917], [0.507, 6.357, 10.613], [10.206, 3.191, 9.174], [6.429, 6.123, 6.435], [3.733, 7.404, 1.281], [10.598, 8.592, 8.943], [8.284, 7.681, 7.521], [0.574, 6.579, 4.559], [1.134, 2.689, 3.671], [5.536, 2.234, 1.405], [8.578, 7.604, 10.577], [6.379, 7.937, 2.339], [7.844, 4.96, 8.397], [0.929, 0.6, 9.744], [5.343, 8.354, 10.071], [10.621, 10.711, 7.13], [6.188, 10.371, 4.209], [5.105, 3.783, 6.243], [7.975, 9.831, 8.938], [4.619, 3.325, 9.595], [8.121, 10.08, 5.913], [2.773, 2.207, 0.251], [2.983, 3.804, 4.791], [9.012, 0.954, 10.505], [6.35, 1.473, 6.184], [9.209, 5.561, 5.791], [6.04, 5.763, 0.48], [2.985, 4.847, 0.29], [9.693, 6.916, 2.371], [1.399, 7.137, 7.1], [4.086, 7.552, 7.863], [7.572, 3.671, 5.247], [8.761, 9.392, 3.192], [6.38, 0.812, 9.799], [5.446, 10.234, 1.36], [1.563, 1.795, 6.092], [7.28, 3.332, 10.363], [2.022, 10.201, 1.285], [7.775, 1.268, 2.988], [2.411, 7.526, 9.794], [7.67, 5.929, 3.735], [7.089, 7.993, 4.813], [0.787, 4.184, 6.227], [3.757, 9.318, 3.294], [1.001, 5.129, 2.291], [7.283, 3.796, 2.395], [2.135, 3.739, 8.775], [3.138, 8.194, 5.401], [8.387, 1.491, 7.997], [9.722, 0.904, 4.949], [4.828, 5.571, 4.221], [1.451, 7.598, 2.166], [5.753, 9.459, 6.971], [1.448, 10.107, 4.483], [3.345, 5.732, 6.444], [9.673, 4.118, 3.598], [3.809, 10.4, 9.883], [8.94, 4.951, 0.378], [3.796, 0.112, 5.446], [2.323, 9.496, 7.986], [10.636, 5.671, 8.074]], "Si": [[1.559, 3.099, 5.192], [0.483, 6.541, 2.973], [7.984, 0.628, 9.304], [6.177, 2.852, 5.438], [2.986, 7.322, 6.734], [3.006, 9.674, 4.755], [4.106, 4.78, 5.437], [3.064, 3.528, 10.062], [6.638, 2.343, 2.638], [8.532, 4.73, 4.464]], "Sr": [[10.526, 0.116, 2.367], [3.575, 3.502, 2.417], [5.38, 5.601, 8.651]]}}, "run_times": ["melt and quench on the learned potential PET-MAD-S 1.6 (with VASP's single points, to correct its pressure), 6 runs (98 to 101 atoms): 5,536 to 7,536 s each on 4 vCPUs (AMD EPYC).", "r²SCAN+rVV10 relaxation in VASP, 6 runs (98 to 101 atoms): 300 to 922 s each on 16 vCPUs (AMD EPYC).", "r²SCAN response to a field in VASP, 4 runs (98 to 101 atoms): 834 to 2,127 s each on 16 vCPUs (AMD EPYC).", "r²SCAN+rVV10 force constants in VASP, 4 runs (98 to 101 atoms): 456 to 919 s each on 16 vCPUs (AMD EPYC, Intel Xeon).", "r²SCAN+rVV10 elastic constants in VASP, 6 runs (98 to 101 atoms): 805 to 1,808 s each on 16 vCPUs (AMD EPYC).", "HSE06 levels in VASP, 4 runs (98 to 101 atoms): 136 to 271 s each on 16 vCPUs (AMD EPYC).", "r²SCAN optical spectrum in VASP, 4 runs (98 to 101 atoms): 567 to 801 s each on 16 vCPUs (AMD EPYC)."]}